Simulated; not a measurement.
{"fragment": "MoO2Cl2", "formula": "MoO2Cl2", "covered_by": "O*, 16 in the cell, or 11.8 a nm²", "face": "Mo₃Si(110)", "about": "Part of a network of reactions for the thermal atomic layer deposition of Mo3Si on itself. The slab was cut from the crystal at rev-vdW-DF2's lattice (a = 4.891 Å), and is 6.7 Å thick, with its lowest 44% of atoms held and Si outermost. In rev-vdW-DF2 it had the lowest surface energy of 15 endings of 5 low-index faces that aren't polar, each in its smallest cell, at chemical potentials midway between those of the film's equilibria with its two neighbouring solids. In rev-vdW-DF2's tests of this slab with Cl, CO and an adatom, a finer k-mesh than the energies' moved an energy of adsorption by up to 0.008 eV (0.5%), a wider cell (where the site was the same) by 0.005 eV (0.3%), and more held layers by 0.05 eV (3.1%), where the percentages are of those energies' mean size.", "method": "Plane-wave PAW DFT in our DFT code. rev-vdW-DF2 made the structures and vibrations, from starts that learned potentials proposed, and r²SCAN+rVV10, optB88-vdW and RPBE are single points on those structures. optB88-vdW is close kin to rev-vdW-DF2, so their agreement shows little. RPBE has no dispersion, so it binds large fragments too weakly, to the slab and to each other. A star marks what is adsorbed. Energies are electronic, with no zero-point energy unless they say so. PET-MAD ran with D3 dispersion. The slab is Mo48Si24, with its lowest 32 atoms held, in a cell of 1.35 nm² by 25 Å, with a dipole correction. Its k-mesh is 2×2 shifted for structures and 3×3 shifted for energies, which are extrapolated from a Gaussian smearing of 0.2 eV. Each energy had a search for lower electronic states. rev-vdW-DF2's also tested for a magnet, and the other methods have spin only where it found one. In a bond or a structure the slab's atoms are marked (s) and the layer's (l), and z is from the slab's highest atom under the layer alone. Atoms count as bonded within 1.22 times the sum of their covalent radii plus 0.1 Å, and hollows of different stacking aren't told apart. Wavenumbers are with the slab held still, so by the reduced mass the stretch of a bond to one of its atoms is too low, by up to about half where that atom is much the lighter. The layer is held still too, so the stretch of a heavy atom's bond to one of its light atoms can be several times too low. The layer's copies are spectators, and whatever the equation names is added to them. Every structure has that same count, which stay whole on the slab but are arranged anew, and its energy is taken against the layer alone, as its own search arranged it, which needn't be the lowest way. What is added can squeeze the spectators into the rest of a small cell, which can cost more than on a wide face at this coverage. Only a metal atom that is added, bare or in a complex, may bond to spectators, and not if one of its ligands is their like. Any other bond to one counts as another species, and so as another step. Whether such a layer would form, or last at a process's temperature, isn't tested here.", "the_layer_alone_in_rev-vdW-DF2": {"copies_by_their_bonds": {"O to 2 Mo and 1 Si": 14, "O to 2 Si": 2}, "it_rebuilds_the_face": "It moves atoms of the slab by up to about 1.1 Å."}, "known_errors": ["Against 9 binding energies of H, O and small molecules on Ru, Rh and Ir, derived from measurements, the mean absolute error was 0.33 eV (29% of the mean size) in rev-vdW-DF2, 0.49 (43%) in r²SCAN+rVV10, 0.33 (29%) in optB88-vdW and 0.29 (25%) in RPBE. In rev-vdW-DF2, all of them were too strong. RPBE's error is mostly that of NH₃ and two alkanes, which it binds too weakly or not at all. In rev-vdW-DF2, 7 differences between them of over 0.2 eV (0.61 on average) were 25% off, and 100% had the right sign. So rev-vdW-DF2 missed our pass mark (0.2 eV and 25%, with differences under 50% off and 85% right in sign). Trends between faces are barely tested. No measured case had a halogen, a precursor or a large ligand, or was on Mo or a compound.", "In all 26 whole reactions that were checked against tabulated enthalpies (of metal halides, carbonyls and RuO₄), all four methods put the way from the gaseous precursor to the film too far uphill, by a mean 1.6 to 1.9 eV a molecule (47% to 57% of the mean size). Their spread doesn't show this error, and how it's shared among the steps is unknown.", "That check is of clean faces. Among spectators only two values were checked, water's binding among O on Ru and CO's barrier to burning among O on Rh (with 0.44 of a layer, against the measured 0.5), and the mean absolute error was 0.18 eV (20% of the mean size) in rev-vdW-DF2, 0.33 (37%) in r²SCAN+rVV10, 0.18 (21%) in optB88-vdW and 0.27 (30%) in RPBE. These are too few for a pass.", "A lower arrangement may exist. A fragment that is no step's reactant has seldom had such a start.", "Of 161 random states and tops on covered faces, a search twice as long from another seed found one lower by over 0.1 eV for 29 (18%), by 1.12 eV at most, and only a higher one for 25. It found one for 1 of the 2 that had none.", "In 14 random cases with no spin in the narrower cells, VASP's r²SCAN+rVV10 gave the saddles' heights over their two ends within 0.008 eV of this program's on average (1.0% of their mean size), and 0.04 eV at worst."], "search": "The learned potential PET-MAD relaxed 112 starts, and then 64 changes to the lowest. The starts brought the free molecule down onto the layer or into a hole in it, or took its poses from the clean face, so a lower form may lie behind a barrier. Some were set aside, as it bonded to a spectator (42 starts); it broke up (4 starts); one of the slab's atoms left its site (3 starts). Another learned potential relaxed the lowest again. DFT relaxed 6 of the proposed structures.", "reaction": "MoO2Cl2(g) → MoO2Cl2*", "its_energy_eV": {"covered": {"rev-vdW-DF2": -1.24, "r²SCAN+rVV10": -1.74, "optB88-vdW": -1.38, "RPBE": 0.61, "range": "2.35 eV, 189% of their mean size (0.50 eV without RPBE)", "signs": "differ, but only by RPBE's"}, "clean": {"rev-vdW-DF2": -2.97, "r²SCAN+rVV10": -3.19, "optB88-vdW": -2.95, "RPBE": -0.97}}, "rise_from_the_clean_face_eV": {"rev-vdW-DF2": 1.73, "r²SCAN+rVV10": 1.44, "optB88-vdW": 1.58, "RPBE": 1.58, "range": "0.29 eV, 18% of their mean size (0.29 eV without RPBE)", "signs": "agree"}, "in_rev-vdW-DF2": {"bonded": "Mo to 1 Mo and 2 Si; Cl to 1 Si; O to 1 Mo and 1 Si", "bonded_on_the_clean_face": "Mo to 3 Mo and 3 Si; Cl to 1 Mo (×2); O to 1 Mo and 1 Si (×2)", "bonds_to_the_slab_Å": {"Mo1–Si(s)": [2.42, 3.12], "Mo1–Mo(s)": [2.93], "Cl3–Si(s)": [2.17], "O4–Si(s)": [1.67], "O4–Mo(s)": [2.16]}, "own_bonds_Å": {"Mo1–Cl2": 2.29, "Mo1–Cl3": 2.62, "Mo1–O4": 2.11, "Mo1–O5": 1.67}, "bader_charge_e": -1.56, "bader_charges_e": {"Mo1": 1.6, "Cl2": -0.46, "Cl3": -0.65, "O4": -1.37, "O5": -0.68}, "work_function_eV": {"the_layer_alone": 5.89, "with_it": 5.92}, "to_the_nearest_spectators_Å": ["O4–O(l) 2.71", "Cl3–O(l) 2.86", "Cl3–O(l) 2.99"], "structure_Å": "Mo1 0.00 0.00 1.63; Cl2 1.92 -0.31 2.85; Cl3 0.55 2.51 2.16; O4 -1.60 1.08 0.77; O5 -0.90 -1.31 2.15; Mo(s) -0.64 0.72 -1.14; Si(s) 0.88 -1.08 -0.34; Si(s) 0.78 2.54 0.00; Si(s) -2.97 0.42 0.10; O(l) -4.08 1.61 -0.16; O(l) 0.12 4.04 -0.22; O(l) 2.44 2.65 -0.16"}, "doubts": ["Some of these results are doubtful; see the notes after them."], "notes_on_the_results": {"doubts": ["MoO2Cl2*, with the layer, moves an atom of the slab by about 1.28 Å, so it doesn't simply lie on the face as that was cut.", "On PET-MAD 14 of 112 starts of MoO2Cl2* broke up, so it may split where it reaches the slab, as most of those starts put it in a ready hole in the layer. Its state is only the lowest that stayed whole.", "On PET-MAD 12 of 112 starts of MoO2Cl2* on the clean face broke up, so it may split as it lands. Its state is only the lowest that stayed whole."]}, "run_times": ["a search for a fragment's layers with the learned potential PET-MAD (104 atoms): 3,660 s on 16 vCPUs (AMD EPYC).", "anneals by molecular dynamics, and relaxations with a learned potential, and not DFT (88 atoms): 90 s on one shared H100.", "relaxations with a learned potential, and not DFT, 2 runs (88 to 93 atoms): 2 s each on one shared H100.", "rev-vdW-DF2 relaxation of a slab in our DFT code, 11 runs (88 to 93 atoms): 62 to 709 s each on 16 vCPUs (AMD EPYC, Intel Xeon).", "rev-vdW-DF2 single point on a slab in our DFT code, with a search for lower electronic states, 4 runs (88 to 93 atoms): 37 to 503 s each on 16 vCPUs (AMD EPYC).", "a search for a fragment's poses with the learned potential PET-MAD (77 atoms): 791 s on 16 vCPUs (AMD EPYC).", "a search for a fragment's poses among spectators with the learned potential PET-MAD (93 atoms): 1,822 s on 16 vCPUs (Intel Xeon).", "r²SCAN+rVV10 single point on a slab in our DFT code, with a search for lower electronic states, 2 runs (88 to 93 atoms): 389 to 547 s each on 16 vCPUs (Intel Xeon).", "optB88-vdW single point on a slab in our DFT code, with a search for lower electronic states, 2 runs (88 to 93 atoms): 67 to 141 s each on 16 vCPUs (Intel Xeon).", "RPBE single point on a slab in our DFT code, with a search for lower electronic states, 2 runs (88 to 93 atoms): 63 to 70 s each on 16 vCPUs (AMD EPYC).", "rev-vdW-DF2 force constants of an adsorbate by finite differences in our DFT code (93 atoms): 481 s on 16 vCPUs (AMD EPYC).", "rev-vdW-DF2 relaxation with a molecule's height held in our DFT code, with the learned potential PET-MAD choosing the steps (93 atoms): 602 s on 16 vCPUs (Intel Xeon)."]}